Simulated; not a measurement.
{"formula": "Co2ZrGa", "space_group": "P6_3/mmc", "property": "electric field gradients and quadrupole couplings", "method": {"name": "r²SCAN", "program": "dft", "known_error": "In our tests on 74 crystals, none a known magnet or with a U, 83 quadrupole couplings lay typically 10% from the measured ones, but small ones can be far off, and in four salts with nearly degenerate d orbitals Fe's Mössbauer splittings were mostly 1.6 to 3 times too large."}, "notes": ["The gradients are for atoms at rest. Vzz is the tensor's principal value of largest size. A coupling is the size of eQVzz/h, for the isotope's tabulated quadrupole moment Q (Stone, IAEA, INDC(NDS)-0833, 2021).", "The gradients are those of the magnetic state, whose order, uneven filling of the orbitals or slight distortion can give a site a gradient or an asymmetry that the structure's symmetry forbids. Where it makes a site's atoms differ, the largest is given. An NQR line leaves out the hyperfine field of that order, which would split it.", "The remaining notes are on the crystal's structure and ground state.", "r²SCAN puts the magnetic metals Cr, Fe and Co too low in energy beside many of their compounds, so one that has been made can seem unstable, most of all where that element is among its competing phases.", "r²SCAN can give a metal moments that are too large, or that the real one lacks, and can choose the wrong order."], "caution": "Some of these results are doubtful; see the notes after them.", "values": {"sites": {"Co": {"Vzz_1e21_V_per_m2": -1.92, "asymmetry": 0.3, "isotope": "59Co", "quadrupole_coupling_size_MHz": 19.5, "highest_NQR_line_MHz": 4.15}, "Zr": {"Vzz_1e21_V_per_m2": -1.75, "asymmetry": 0.72, "isotope": "91Zr", "quadrupole_coupling_size_MHz": 7.47, "highest_NQR_line_MHz": 2.07}, "Ga": {"Vzz_1e21_V_per_m2": 9.69, "asymmetry": 0.04, "Vzz_axis": "along c", "isotope": "69Ga", "quadrupole_coupling_size_MHz": 40.1, "highest_NQR_line_MHz": 20.0}}}, "structure": {"cell": {"a": 4.153, "c": 7.894}, "sites": [["Co", "4f", "1/3", "2/3", 0.5987], ["Zr", "2c", "1/3", "2/3", 0.25], ["Ga", "2a", 0, 0, 0]], "relaxed_in": "r²SCAN", "starting_structure": "a calculated one from the Open Quantum Materials Database"}, "ground_state": {"method": "r²SCAN", "program": "dft", "energy_above_hull_meV_per_atom": 103, "magnetic_order": "antiferromagnetic"}, "notes_on_the_results": {"notes": ["Among the atoms of Ga, Vzz lies along 2 different directions.", "By Löwdin's projections, Ga's p orbital along the axis of Vzz holds 0.78 electrons, and the two across it 0.96 each on average. These counts move charge from anions to cations, so they compare only between sites with like neighbours, and to about 0.03 electron. In our tests an imbalance of under 0.2 electron followed the gradient poorly.", "At Co and Zr, a coarser mesh of k-points may change the gradient by up to a quarter, or by 0.04 × 10²¹ V/m² where it is small.", "The remaining notes are on the crystal's structure and ground state.", "The crystal lies 103 meV per atom above another structure of this formula, one from the Materials Project in space group Fm-3m.", "In its magnetic order, a distortion strains the crystal by up to 0.3%, which is averaged out in the structure that is given."]}, "run_times": {"this_property": ["r²SCAN single point with electric field gradients, 2 runs (16 atoms, spin-polarised): 1.7 min (400 k-points) and 1.7 min (792 k-points) on 16 vCPUs (Intel Xeon).", "r²SCAN single point (16 atoms, 400 k-points, spin-polarised): 97 s on 16 vCPUs (Intel Xeon).", "Together these used 81 vCPU-minutes."]}}